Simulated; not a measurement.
{"formula": "V2Te2O9", "space_group": "P2_1/c", "property": "point defect", "of": {"defect": "C on O's site", "site": ["O", "4e", 0.1906, 0.6417, 0.9498]}, "method": {"name": "HSE06 supercell at one k-point, with the atoms held where r²SCAN left them after a search in PBEsol, and corrected for its size", "program": "VASP 6.6.1, with our DFT code for the band gap and the permittivities, and pydefect 0.10.1 for the correction"}, "notes": ["VASP then ran HSE06 on seven of the defect's structures and on the perfect cell, with the atoms held. Those are the states that were stable in r²SCAN or might become so, and the hybrid hasn't tested any other charge. The valence-band top is the perfect cell's highest level, moved by r²SCAN's step from its k-point to the true top, and the gap of 3.2 eV is HSE06's by our DFT code. These values leave out spin–orbit coupling, which hardly changes the ground state's gap.", "In such a compound of V, HSE06's gap may be too wide as well as too narrow, and the levels' depths err with it.", "The remaining notes are on the crystal's structure and ground state.", "In our tests on thirteen oxides of pentavalent V, the gap in r²SCAN was from 13% narrower than the measured one to 30% wider, and more often wider."], "caution": "Some of these results are doubtful; see the notes after them.", "values": {"host_band_gap_eV": 3.23, "stable_charges": null, "transition_levels": [{"charges": "+4/+3", "above_valence_band_eV": 2.28, "below_conduction_band_eV": 0.96}, {"charges": "+3/+1", "above_valence_band_eV": null, "below_conduction_band_eV": null}, {"charges": "+1/0", "above_valence_band_eV": 2.7, "below_conduction_band_eV": 0.53}, {"charges": "0/-2", "above_valence_band_eV": 2.81, "below_conduction_band_eV": 0.42}]}, "structure": {"cell": {"a": 7.23, "b": 9.583, "c": 10.112, "beta": 93.96}, "sites": [["V", "4e", -0.0012, 0.249, 0.0397], ["V", "4e", 0.2915, 0.537, 0.2645], ["Te", "4e", 0.1377, 0.0205, 0.2881], ["Te", "4e", 0.4565, 0.2207, 0.5623], ["O", "4e", 0.0727, 0.6378, 0.57], ["O", "4e", 0.0611, 0.6394, 0.3058], ["O", "4e", 0.0951, 0.0601, 0.6739], ["O", "4e", 0.1695, 0.1512, 0.4292], ["O", "4e", 0.1906, 0.6417, 0.9498], ["O", "4e", 0.2435, 0.1963, 0.125], ["O", "4e", 0.3472, 0.0422, 0.8983], ["O", "4e", 0.4081, 0.7024, 0.2802], ["O", "4e", 0.4452, 0.0418, 0.6433]], "relaxed_in": "r²SCAN", "starting_structure": "a measured one from the Crystallography Open Database"}, "ground_state": {"method": "r²SCAN", "program": "our DFT code", "energy_above_hull_meV_per_atom": 0, "magnetic_order": "none"}, "notes_on_the_results": {"notes": ["Charges from +4 to −2 were calculated, in a supercell of 104 atoms whose images lie 12.0 Å apart. There, at one mean-value k-point, away from Γ, VASP relaxed 27 defect structures with PBEsol, and then, with r²SCAN, the best at each charge that the defect held. A relaxation stops, often at its first step in the second functional, once it is predicted to gain under 4 meV more in the first or 8 meV in the second, and that gain is counted. One that runs out of steps may have up to 50 meV left. The size correction (after Kumagai and Oba) uses a static permittivity of 14 to 22 by axis. Of three sites it is on the one that is lowest at a charge of −2, by 0.23 and 1.17 eV in PBEsol. Its other charges were started only there, and on another site its levels may differ. Of the nine sites that O has, only three were calculated.", "At a charge of +2 it was run only without spin, between two states that have spin. So a lower state there may have been missed, and the level that skips it isn't settled.", "As the Fermi level rises through the gap, the defect's charge seems to go from +4 to +3, then +1, then 0, then −2. (+4/+3) lies 2.28 eV above the valence-band top and 0.96 eV below the conduction-band bottom. (+3/+1) isn't settled, and came out 2.48 eV above the valence-band top and 0.75 eV below the conduction-band bottom. It takes more than one electron at once (negative U), and there the charge +2 lies 0.31 eV higher. (+1/0) lies 2.70 eV above the valence-band top and 0.53 eV below the conduction-band bottom. (0/−2) lies 2.81 eV above the valence-band top and 0.42 eV below the conduction-band bottom. It takes more than one electron at once (negative U), and there the charge −1 lies 0.79 eV higher.", "Counting from the valence-band top, the study from r²SCAN's energies, in the same gap, has (+4/+3) at 2.31 eV; (+3/+1) at 2.34 eV; (+1/−2) at 2.52 eV.", "At a charge of −2, it has 1 V at 1.88 Å and 2 Te at 2.10 to 2.12 Å, where O had 1 V at 1.73 Å and 1 Te at 2.27 Å. At a charge of 0, with two unpaired electrons and 85% of the atoms' spin on two V, it has 1 O at 1.32 Å, where O had 1 V at 1.73 Å (of which 1 V is now 1.95 Å away), and lies 0.7 Å off the site. At a charge of +1, with one unpaired electron and 81% of the atoms' spin on one V, it has 1 O at 1.25 Å, where O had 1 V at 1.73 Å (of which 1 V is now 1.99 Å away), and lies 1.5 Å off the site. At a charge of +3, with one unpaired electron and 81% of the atoms' spin on one V, it has 1 O at 1.15 Å, where O had 1 V at 1.73 Å (of which 1 V is now 2.00 Å away), and lies 0.5 Å off the site, and 2 O atoms have moved 1.5 to 2.0 Å towards the defect's site. At a charge of +4, it has 2 O at 1.27 to 1.29 Å, where O had 1 V at 1.73 Å (of which 1 V is now 1.97 Å away), and lies 2.3 Å off the site, and one V atom has moved 0.9 Å away from the defect's site.", "At a charge of +3, HSE06 leaves a force of 2.5 eV/Å, net of any in the perfect cell, on an atom, so that state might gain up to some tenths of an eV by relaxing.", "No charge more positive than +4 was calculated, though it may reach one, so a level may be missing. Each charge's spin was chosen at a k-point that splits degenerate levels, and in PBEsol unless another came close there, so a higher one may be the true one. At a charge of +4 it has moved so far that it is really an interstitial beside a vacancy. Only the nearest neighbours are listed, so longer bonds may be left out."], "on_the_method": {"known_error": "Only two deep acceptors' levels were checked, which were 0.06 and 0.13 eV deeper than measured."}}, "run_times": {"this_property": ["Our DFT code, r²SCAN single point (52 atoms, 16 k-points): 13 s on 16 vCPUs (AMD EPYC).", "Our DFT code, HSE06 single point with band energies (52 atoms, 16 k-points, bands at 3 k-points): 6.9 min on 32 vCPUs (AMD EPYC).", "Our DFT code, r²SCAN single point with band energies (52 atoms, 36 k-points, bands at 4 k-points): 22 s on 16 vCPUs (AMD EPYC).", "Our DFT code, r²SCAN DFPT Γ-point phonons, permittivity and Born charges with their ground state (52 atoms, 24 k-points, further k-points of its own for the field's response): 5.8 min on 16 vCPUs (AMD EPYC).", "pydefect, finite-size charge corrections, 34 runs: 2 to 3 s each on 4 vCPUs, summing to 72 s.", "Its runs, timed or not, include those on the perfect crystal, and the semilocal search for the defect's structures."]}}